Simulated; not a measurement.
{"formula": "RbPuRuO6", "space_group": "Imma", "property": "magnetic ordering temperature, exchange couplings and magnons", "method": {"name": "r²SCAN linear response, with a classical Monte Carlo", "program": "The DFT code and UppASD 6.0.2", "known_error": "On insulators it came within a fifth of the measured ordering temperature for 10 of 16 in our first test, but within a quarter for only 3 of 11 in a second, where it gave 0.5 to 5 times the measured one."}, "notes": ["These values belong to the calculated collinear order, which may well not be the real one, and another order would have others.", "The spins are turned slightly, with all the electrons free to relax, and the energy is mapped on E = −Σ J e·e over pairs of unit vectors, so a positive J favours parallel spins.", "The response is on a k-mesh of 105 points, with 192 empty bands and a smearing of 0.05 eV.", "The response leaves out the U with which the crystal was relaxed.", "The Curie–Weiss temperature is much rougher than an ordering temperature, and can have the wrong sign where couplings compete.", "An element's sites are numbered as they come in the structure.", "The remaining notes are on the crystal's structure and ground state.", "The magnetic orders were compared without spin–orbit coupling, which is strong on Ru, and can change which is lowest.", "r²SCAN+U can choose the wrong magnetic order, or give one to a crystal that really has none."], "caution": "Some of these results are doubtful; see the notes after them.", "structure": {"cell": {"a": 7.2, "b": 7.688, "c": 10.464}, "sites": [["Rb", "4e", 0, 0.25, 0.6091], ["Pu", "4a", 0, 0, 0], ["Ru", "4c", 0.25, 0.25, 0.25], ["O", "4e", 0, 0.25, 0.2969], ["O", "4e", 0, 0.25, 0.9186], ["O", "16j", 0.2065, 0.0691, 0.1239]], "relaxed_in": "r²SCAN+U (U = 1 eV on Pu)", "starting_structure": "a calculated one from the Alexandria database"}, "values": {"curie_temperature_K": null}, "ground_state": {"method": "r²SCAN+U", "program": "dft", "energy_above_hull_meV_per_atom": 130, "magnetic_order": "ferrimagnetic"}, "notes_on_the_results": {"notes": ["Because of the f moments of Pu, none of the figures below is given as a value.", "In this calculation it is an insulator, with a gap of 0.13 eV. That is judged on a k-mesh, between whose points so narrow a gap may close. Its spins are Pu 2.01 and Ru 2.25 μB, with what they induce around them. The moments on O2 (0.11 μB) and O3 (0.15 μB) count as induced, and not as spins. Spin–orbit coupling is left out, and the functional describes the f moments of Pu badly, so what follows may be far from the truth.", "The chief couplings in meV, each with the first atom's number of such neighbours and how their spins lie: Ru–Ru −68.2 (2 at 3.60 Å, opposed), +6.9 (2 at 7.20 Å, parallel), −4.7 (1 at 7.69 Å, parallel), −2.9 (1 at 7.69 Å, parallel); Pu–Ru +8.4 (2 at 3.71 Å, parallel), +0.4 (2 at 3.71 Å, opposed), −1.6 (4 at 6.58 Å, half opposed); Pu–Pu +5.0 (2 at 3.84 Å, parallel).", "All of one atom's couplings add up to: Pu +28.5, Ru +164 meV. In such a sum each counts as positive where it favours this order. The model fades them out between 7 and 14 Å, and each sum is of the faded ones, though the chief couplings are given whole. Pairs that the crystal's symmetry relates have different couplings in this order, which no Heisenberg model on a rigid lattice would give. The couplings are therefore averaged, and then add up to: Pu +15.0, Ru +151 meV. In the model, parallel spins lie 62 meV per spin above this order, with the structure held.", "Cooled in UppASD, the model ends in a spiral or canted state, 2.3 meV per spin below this order. That gain is 5.2% of the cooled state's energy. In that state the Pu–Ru pairs at 3.71 Å that are opposed in this order have a mean cosine of +0.05, and the Pu–Ru pairs at 3.71 Å that are parallel in this order have a mean cosine of +0.05. That is for the averaged couplings. With those that were calculated, a small turn lowers this order's energy.", "In a classical Monte Carlo (UppASD) the cooled state orders at 57 K, against 615 K in mean field. That state isn't the collinear order that was calculated. Couplings from small turns may not hold so far from the calculated order, so they suggest only that turning some spins would lower it. The Curie–Weiss temperature is −192 K for these classical spins. In a ferrimagnet the Curie–Weiss temperature describes only the susceptibility far above the transition, and says little about the transition itself.", "With the same couplings, quantum spins that all had one S would have mean-field and Curie–Weiss temperatures (S + 1)/S times as large as these classical ones. But the model's moments differ in size, and if the real spins do too, no such factor holds.", "The remaining notes are on the crystal's structure and ground state.", "The ground state's moments on plutonium are the spins alone, without the orbital moments that spin–orbit coupling brings. The real moments on plutonium, and their order, may be quite different, or they may vanish.", "In its magnetic order, a distortion shifts atoms by up to 0.01 Å, which is averaged out in the structure that is given.", "The crystal has moments on Ru, which has no U, and in our tests on such compounds the gap in r²SCAN+U was typically a third of HSE06's."]}, "run_times": {"this_property": ["r²SCAN single point (18 atoms, 60 k-points, spin-polarised, light settings): 46 s on 16 vCPUs (Intel Xeon).", "r²SCAN single point with exchange couplings (18 atoms, 105 k-points, spin-polarised): 16 min on 16 vCPUs (Intel Xeon).", "UppASD, classical Heisenberg Monte Carlo temperature scan with the model's ground state (4 spins and 324 couplings per cell, supercells of some thousands of spins): 44 s on 16 vCPUs (AMD EPYC).", "Together these used 4.6 vCPU-hours."]}}